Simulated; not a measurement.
{"formula": "K3SbS4", "space_group": "Cmc2_1", "property": "large polarons", "method": {"name": "r²SCAN+rVV10, by Fröhlich's model and Feynman's solution of it, from the band masses, the Born charges and the vibrations at Γ, with the response to a field in r²SCAN", "program": "dft", "known_error": "In our tests on six simple semiconductors and halides, the electrons' coupling lay within 20% of the value that follows from measurements in five (listed by Devreese, arXiv:cond-mat/0004497) and was half of it in CuCl (whose measured phonon we took from memory), and holes, edges of d or f bands and compounds of Pb, Bi or Po weren't tested."}, "notes": ["Spin–orbit coupling is left out. Where an edge is made of the levels of Sb, other than s levels, it can change that carrier's mass severalfold, and the other values change with the mass.", "Masses are in electron masses, at the polar phonons' energy from each band edge, and α is the Fröhlich coupling. The model leaves out short-range forces, which can trap a carrier whatever its α.", "The remaining notes are on the crystal's structure and ground state.", "The gap in r²SCAN+rVV10 is typically 20 to 30% too narrow, by our tests."], "caution": "Some of these results are doubtful; see the notes after them.", "structure": {"cell": {"a": 10.585, "b": 11.229, "c": 7.64}, "sites": [["K", "4a", 0, 0.2026, 0], ["K", "8b", 0.2235, 0.4698, 0.0091], ["Sb", "4a", 0, 0.2552, 0.5009], ["S", "4a", 0, 0.07, 0.356], ["S", "4a", 0, 0.4106, 0.294], ["S", "8b", 0.1808, 0.2707, 0.6776]], "relaxed_in": "r²SCAN+rVV10", "starting_structure": "a measured one from the Crystallography Open Database"}, "values": {"electron_frohlich_coupling": 2.76, "electron_polaron_binding_meV": 70, "electron_polaron_mass_m_e": 1.4, "hole_frohlich_coupling": 3.84, "hole_polaron_binding_meV": 100, "hole_polaron_mass_m_e": 4.0, "mean_longitudinal_polar_phonon_meV": 25}, "ground_state": {"method": "r²SCAN+rVV10", "program": "dft", "energy_above_hull_meV_per_atom": 0, "magnetic_order": "none"}, "notes_on_the_results": {"notes": ["ε∞ is 3.71 and ε₀ is 6.93, and 1/ε∞ − 1/ε₀, as a mean over directions, is 0.125. The longitudinal polar modes that screen most lie between 10 and 48 meV. One mean stands for them only roughly.", "Electrons, at Γ: the conductivity mass is 0.81, and α uses ⟨√m⟩² = 0.80, over 2 bands. Summed over the polar modes, α is 2.76, and with a mean phonon of 25 meV the length √(ħ/2mω) is 13.9 Å. The polaron is bound by 70.2 meV, and its mass is 1.4. The bands' mixing, which is left out, would make the polaron heavier.", "Holes, at Γ: the conductivity mass is 1.5, and α uses ⟨√m⟩² = 1.6, over 2 bands. Summed over the polar modes, α is 3.84, and with a mean phonon of 25 meV the length √(ħ/2mω) is 9.9 Å. The polaron is bound by 99.8 meV, and its mass is 4.0. The bands' mixing, which is left out, would make the polaron heavier.", "The stiffness against its softest strain is too small, or too uncertain, to tell whether the structure is mechanically stable."]}, "run_times": {"this_property": ["r²SCAN+rVV10 finite-difference Γ-point phonons with their ground state (16 atoms, 32 k-points): 89 s on 16 vCPUs (AMD EPYC).", "r²SCAN DFPT permittivity and Born charges with their ground state (16 atoms, 32 k-points, further k-points of its own for the field's response): 96 s on 4 vCPUs (Intel Xeon Platinum 8488C).", "r²SCAN+rVV10 single point with band energies (16 atoms, 3×3×3 k-mesh, bands at 56 k-points): 17 s on 16 vCPUs (AMD EPYC).", "Together these used 35 vCPU-minutes."]}}